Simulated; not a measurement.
{"formula": "CaCo3(P2O7)2", "space_group": "P2_1/c", "property": "effective masses", "method": {"name": "r²SCAN+U without spin–orbit coupling or phonons, as the bare bands' conductivity masses, averaged over each edge's carriers at 300 K", "program": "The DFT code and BoltzTraP2 26.3.1"}, "notes": ["A carrier's mass is the harmonic mean over directions.", "The distance to the next band is the least at one k-point, among the states within 0.1 eV of the edge.", "The moments are held in their order, which a real crystal may have lost at 300 K. Another order, even of nearly the same energy, can halve or double a heavy mass.", "Values are capped at 50 mₑ. A heavier mass is only rough, and the interpolation's noise can make it far too light.", "These masses can depend strongly on the U, and with the same U two codes differed by a quarter in one of our tests. Real carriers in such a crystal may hop as small polarons, which are left out.", "Coordinates of k are in the reciprocal axes of the conventional cell.", "The remaining notes are on the crystal's structure and ground state.", "In our tests on oxides, the gap in r²SCAN with a U missed measured ones by 0.5 eV on average, and was about as often too wide as too narrow.", "r²SCAN+U can choose the wrong magnetic order, or give one to a crystal that really has none."], "caution": "Some of these results are doubtful; see the notes after them.", "values": {"electron_mass_mₑ": "over 50", "electron_masses_by_direction_mₑ": {"along b": "over 50", "at 2° from the normal to the ab plane": "over 50", "at 2° from a": "over 50"}, "electron_density_of_states_mass_mₑ": 26, "effective_density_of_conduction_states_at_300_K_per_cm3": 3.2e+21, "conduction_bottom_at": "zone-boundary point k = (0, 0, 0.5)", "distance_to_the_next_conduction_band_of_its_spin_eV": 0.08, "hole_mass_mₑ": 19, "hole_masses_by_direction_mₑ": {"along b": 12, "at 15° from c": 18, "at 15° from the normal to the bc plane": 42}, "hole_density_of_states_mass_mₑ": 9.9, "effective_density_of_valence_states_at_300_K_per_cm3": 7.8e+20, "valence_top_at": "zone-boundary point k = (0.5, 0, 0)", "distance_to_the_next_valence_band_of_its_spin_eV": 0.1}, "structure": {"cell": {"a": 7.375, "b": 7.649, "c": 9.469, "beta": 111.85}, "sites": [["Ca", "2a", 0, 0, 0], ["Co", "2b", 0.5, 0, 0], ["Co", "4e", 0.3128, 0.1275, 0.4743], ["P", "4e", 0.0969, 0.0655, 0.7041], ["P", "4e", 0.3796, 0.7044, 0.1917], ["O", "4e", 0.1074, 0.5238, 0.804], ["O", "4e", 0.1194, 0.1925, 0.5893], ["O", "4e", 0.1743, 0.6219, 0.1759], ["O", "4e", 0.2236, 0.118, 0.8692], ["O", "4e", 0.3289, 0.6226, 0.6078], ["O", "4e", 0.4711, 0.5789, 0.1128], ["O", "4e", 0.4912, 0.713, 0.3629]], "relaxed_in": "r²SCAN+U (U = 2.3 eV on Co)", "starting_structure": "a calculated one from the Materials Project"}, "ground_state": {"method": "r²SCAN+U", "program": "dft", "energy_above_hull_meV_per_atom": 0, "magnetic_order": "antiferromagnetic"}, "notes_on_the_results": {"notes": ["The conduction band comes within 0.02 eV of its bottom at the zone-boundary point k = (0.5, 0, 0) too.", "Electrons, whose edge lies at the zone-boundary point k = (0, 0, 0.5): 260 mₑ along b, 2900 at 2° from the normal to the ab plane and 3700 at 2° from a, with a harmonic mean of 670. Their band comes within 0.02 eV of that edge at the zone-boundary point k = (0.5, 0, 0), where the gap counts as direct. Their density-of-states mass, with all bands and valleys, is 25.6 mₑ. At the edge's own wavevector, the next band of its spin lies 0.10 eV higher. Among the states within 0.1 eV of the edge, that vertical distance falls to about 0.08 eV."], "on_the_method": {"known_error": "We have no test on magnets or on bands as narrow as its electrons' and holes', whose masses depend strongly on the functional and the U, and whose real carriers often hop as small polarons."}}, "run_times": {"this_property": ["r²SCAN+U single point with band energies, 7 runs (44 atoms, 80 k-points, spin-polarised): from 67 s (bands at 1 k-point) to 3.3 min (bands at 160 k-points) on 16 vCPUs (AMD EPYC), summing to 14 min.", "BoltzTraP2, band interpolation and Boltzmann transport (44 atoms, 18 bands, 136 irreducible k-points): 5 s on 4 vCPUs (AMD EPYC).", "Together these used 3.9 vCPU-hours."]}}